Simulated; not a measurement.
{"fragment": "HI", "formula": "HI", "covered_by": "(MeCp)*, 3 in the cell, or 1.9 a nm²", "abbreviations": {"MeCp": "methylcyclopentadienyl, C6H7"}, "face": "Ir(111)", "about": "Part of a network of reactions for the thermal atomic layer deposition of Ir on itself. The slab was cut from the crystal at rev-vdW-DF2's lattice (a = 3.859 Å), and is 11.1 Å thick, with its lowest 67% of atoms held. In rev-vdW-DF2's tests of this slab with Cl, CO and an adatom, a finer k-mesh than the energies' moved an energy of adsorption by up to 0.02 eV (1.0%), a wider cell (where the site was the same) by 0.05 eV (2.3%), and more held layers by 0.06 eV (2.9%), where the percentages are of those energies' mean size.", "method": "Plane-wave PAW DFT in our DFT code. rev-vdW-DF2 made the structures and vibrations, from starts that learned potentials proposed, and r²SCAN+rVV10, optB88-vdW and RPBE are single points on those structures. optB88-vdW is close kin to rev-vdW-DF2, so their agreement shows little. RPBE has no dispersion, so it binds large fragments too weakly, to the slab and to each other. A star marks what is adsorbed. Energies are electronic, with no zero-point energy unless they say so. PET-MAD ran with D3 dispersion. The slab is Ir150, with its lowest 100 atoms held, in a cell of 1.61 nm² by 30 Å, with a dipole correction. Its k-mesh is 2×2 shifted for structures and 3×3 shifted for energies, which are extrapolated from a Gaussian smearing of 0.2 eV. Each energy had a search for lower electronic states. rev-vdW-DF2's also tested for a magnet, and the other methods have spin only where it found one. In a bond or a structure the slab's atoms are marked (s) and the layer's (l), and z is from the slab's highest atom under the layer alone. Atoms count as bonded within 1.22 times the sum of their covalent radii plus 0.1 Å, and hollows of different stacking aren't told apart. Wavenumbers are with the slab held still, so by the reduced mass the stretch of a bond to one of its atoms is too low, by up to about half where that atom is much the lighter. The layer is held still too, so the stretch of a heavy atom's bond to one of its light atoms can be several times too low. The layer's copies are spectators, and whatever the equation names is added to them. Every structure has that same count, which stay whole on the slab but are arranged anew, and its energy is taken against the layer alone, as its own search arranged it, which needn't be the lowest way. What is added can squeeze the spectators into the rest of a small cell, which can cost more than on a wide face at this coverage. Only a metal atom that is added, bare or in a complex, may bond to spectators, and not if one of its ligands is their like. Any other bond to one counts as another species, and so as another step. Whether such a layer would form, or last at a process's temperature, isn't tested here.", "the_layer_alone_in_rev-vdW-DF2": {"copies_by_their_bonds": {"C to 1 Ir (×5)": 3}}, "known_errors": ["Against 9 binding energies of H, O and small molecules on Ru, Rh and Ir, derived from measurements, the mean absolute error was 0.33 eV (29% of the mean size) in rev-vdW-DF2, 0.49 (43%) in r²SCAN+rVV10, 0.33 (29%) in optB88-vdW and 0.29 (25%) in RPBE. In rev-vdW-DF2, all of them were too strong. RPBE's error is mostly that of NH₃ and two alkanes, which it binds too weakly or not at all. In rev-vdW-DF2, 7 differences between them of over 0.2 eV (0.61 on average) were 25% off, and 100% had the right sign. So rev-vdW-DF2 missed our pass mark (0.2 eV and 25%, with differences under 50% off and 85% right in sign). Trends between faces are barely tested. No measured case had a halogen, a precursor or a large ligand, or was on Mo or a compound.", "That check is of clean faces. Among spectators only two values were checked, water's binding among O on Ru and CO's barrier to burning among O on Rh (with 0.44 of a layer, against the measured 0.5), and the mean absolute error was 0.18 eV (20% of the mean size) in rev-vdW-DF2, 0.33 (37%) in r²SCAN+rVV10, 0.18 (21%) in optB88-vdW and 0.27 (30%) in RPBE. These are too few for a pass.", "A lower arrangement may exist. A fragment that is no step's reactant has seldom had such a start.", "Of 161 random states and tops on covered faces, a search twice as long from another seed found one lower by over 0.1 eV for 29 (18%), by 1.12 eV at most, and only a higher one for 25. It found one for 1 of the 2 that had none.", "In 14 random cases with no spin in the narrower cells, VASP's r²SCAN+rVV10 gave the saddles' heights over their two ends within 0.008 eV of this program's on average (1.0% of their mean size), and 0.04 eV at worst."], "search": "The learned potential PET-MAD relaxed 56 starts, and then 32 changes to the lowest. Some were set aside, as it broke up (32 starts). Another learned potential relaxed the lowest again. DFT relaxed 4 of the proposed structures.", "reaction": "HI(g) → HI*", "its_energy_eV": {"covered": {"rev-vdW-DF2": -0.48, "r²SCAN+rVV10": -0.62, "optB88-vdW": -0.52, "RPBE": 0.37, "range": "0.99 eV, 199% of their mean size (0.14 eV without RPBE)", "signs": "differ, but only by RPBE's"}, "clean": {"rev-vdW-DF2": -0.71, "r²SCAN+rVV10": -0.86, "optB88-vdW": -0.7, "RPBE": -0.08}}, "rise_from_the_clean_face_eV": {"rev-vdW-DF2": 0.23, "r²SCAN+rVV10": 0.24, "optB88-vdW": 0.18, "RPBE": 0.45, "range": "0.27 eV, 98% of their mean size (0.06 eV without RPBE)", "signs": "agree"}, "in_rev-vdW-DF2": {"bonded": "I to 1 Ir", "bonded_on_the_clean_face": "I to 1 Ir", "bonds_to_the_slab_Å": {"I1–Ir(s)": [2.7]}, "own_bonds_Å": {"I1–H2": 1.68}, "bader_charge_e": 0.14, "bader_charges_e": {"I1": 0.24, "H2": -0.1}, "work_function_eV": {"the_layer_alone": 4.01, "with_it": 3.81}, "wavenumbers_cm-1": "22 30 87 128 391 1879", "to_the_nearest_spectators_Å": ["H2–H(l) 3.06", "I1–H(l) 3.46", "I1–H(l) 4.64"], "structure_Å": "I1 0.00 0.00 2.54; H2 0.71 1.31 3.30; Ir(s) 0.20 0.40 -0.13; H(l) 2.24 3.81 2.42; H(l) 3.23 -1.25 2.50; H(l) -2.61 3.83 2.49"}, "notes": ["Some of the clean face's values are from a cell of another width."], "doubts": ["Some of these results are doubtful; see the notes after them."], "notes_on_the_results": {"doubts": ["In rev-vdW-DF2 2 of 4 starts of HI* on the clean face didn't stay as they were. The lowest of those became H* + I*, 1.78 eV below the given state, which may be short-lived."]}, "run_times": ["a search for a fragment's layers with the learned potential PET-MAD (241 atoms): 2,875 s on 16 vCPUs (AMD EPYC).", "anneals by molecular dynamics, and relaxations with a learned potential, and not DFT (189 atoms): 151 s on one shared H100.", "relaxations with a learned potential, and not DFT, 2 runs (189 to 191 atoms): 1 to 2 s each on one shared H100.", "rev-vdW-DF2 relaxation of a slab in our DFT code, 9 runs (189 to 191 atoms): 169 to 759 s each on 16 vCPUs (AMD EPYC).", "a run of our DFT code that needed more memory, 3 runs (189 to 191 atoms): 253 to 536 s each on 16 vCPUs (AMD EPYC).", "rev-vdW-DF2 single point on a slab in our DFT code, with a search for lower electronic states, 2 runs (189 to 191 atoms): 839 to 1,312 s each on 32 vCPUs (AMD EPYC).", "a search for a fragment's poses with the learned potential PET-MAD (152 atoms): 255 s on 16 vCPUs (AMD EPYC).", "a search for a fragment's poses among spectators with the learned potential PET-MAD (191 atoms): 560 s on 16 vCPUs (AMD EPYC).", "r²SCAN+rVV10 single point on a slab in our DFT code, with a search for lower electronic states, 2 runs (189 to 191 atoms): 682 to 1,172 s each on 16 vCPUs (AMD EPYC).", "optB88-vdW single point on a slab in our DFT code, with a search for lower electronic states, 2 runs (189 to 191 atoms): 251 to 412 s each on 16 vCPUs (AMD EPYC).", "RPBE single point on a slab in our DFT code, with a search for lower electronic states, 2 runs (189 to 191 atoms): 181 to 375 s each on 16 vCPUs (AMD EPYC).", "rev-vdW-DF2 single point on a slab in our DFT code, with a search for lower electronic states (189 atoms): 160 s on 16 vCPUs (AMD EPYC).", "a run of our DFT code that needed more memory (191 atoms): 1,513 s on 32 vCPUs (Intel Xeon).", "rev-vdW-DF2 single point on a slab in our DFT code, with a search for lower electronic states (191 atoms): 813 s on 60 vCPUs (AMD EPYC).", "rev-vdW-DF2 force constants of an adsorbate by finite differences in our DFT code (191 atoms): 916 s on 16 vCPUs (AMD EPYC)."]}